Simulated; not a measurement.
{"formula": "LaBiS", "space_group": "I4/mmm", "property": "band gap", "method": {"name": "HSE06, without phonons or spin–orbit coupling, but for the values that name the coupling", "program": "dft", "known_error": "In our tests HSE06 closed several narrow gaps, of up to 0.3 eV, and an optical one of 0.75 eV. A zero can also be false where the real crystal has a lower symmetry."}, "notes": ["The calculation keeps the crystal's symmetry, so it could miss a gap that needs orbitals or charges to order, or atoms to pair."], "caution": "The crystal's structure or ground state is in some doubt; see the notes after the results.", "values": {"band_gap_eV": 0.0, "band_gap_with_spin_orbit_eV": 0.0}, "structure": {"cell": {"a": 4.282, "c": 18.19}, "sites": [["La", "4e", 0, 0, 0.1566], ["Bi", "4c", 0, 0.5, 0], ["S", "4e", 0, 0, 0.314]], "relaxed_in": "r²SCAN+rVV10", "starting_structure": "a calculated one from the Alexandria database"}, "ground_state": {"method": "r²SCAN+rVV10", "program": "dft", "energy_above_hull_meV_per_atom": 9, "band_gap_eV": 0.0, "band_gap_with_spin_orbit_eV": 0.0, "magnetic_order": "none"}, "notes_on_the_results": {"notes": ["The valence and conduction bands overlap, by at least 0.41 eV.", "When HSE06 is made self-consistent with spin–orbit coupling, any gap is still under 0.05 eV.", "The remaining notes are on the crystal's structure and ground state.", "The crystal lies 9 meV per atom above another structure of this formula, one built by analogy with a form of LaPS, in space group P4/nmm.", "Spin–orbit coupling takes the ground state's density of states at the Fermi level from 0.09 to 0.15 per eV per atom."]}, "run_times": {"this_property": ["HSE06 single point with band energies (6 atoms, 147 k-points, bands at 10 k-points): 20 s on 16 vCPUs (AMD EPYC).", "HSE06+SOC single point with band energies (6 atoms, 147 k-points, bands at 3 k-points): 3.4 min on 16 vCPUs (AMD EPYC).", "Together these used 59 vCPU-minutes."]}}